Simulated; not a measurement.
{"film": "amorphous InGaZnO₄ (cooled at 270 K/ps)", "defect": "one added H", "series": "Added H atoms in amorphous InGaZnO₄ (cooled at 270 K/ps), from site to site", "method": "Plane-wave PAW DFT in our DFT code, at the one k-point (¼, ¼, ¼) and at the film's own fixed lattice. r²SCAN found the structures, with the middle of a smooth cutoff at 330 eV in the searches and then at 540 eV. HSE06, DD-PBE0 and HISS are single points at those structures, at 510 eV. DD-PBE0 has 1/ε∞ = 0.279 of exact exchange, by the film's calculated ε∞, and HISS is a double range-separated hybrid. An even number of electrons was relaxed without spin, and then tested for a lower magnetic state in r²SCAN, but in the hybrids only at saddles with a narrow gap. \"HSE06, relaxed\" is no single point, but has each structure converged again in HSE06. At each charge DFT relaxed starting structures about the site, and for a full shell that stayed there a learned potential proposed more. The lowest form at the site was taken, which needn't be the lowest in the cell. Where hops were searched, it then settled, step by step, into any lower minimum that it reaches with its electrons kept, either over less than 0.2 eV or, if that minimum is no hop away, by a way no higher than its lowest hop. Values are for the settled form unless they say otherwise. H was searched throughout one sphere, of radius 3.5 Å about an O, so its forms lie at different places. At +1 it's a hydroxyl. At −1 it was searched as H⁻ on metal, and separately as a hydroxyl beside two electrons that metals trap within 4.2 Å of the H, and a level takes the lower of those in each method unless it says otherwise. That second search mostly began by drawing two metals together as the O between them made way. It had no learned potential, hops or settling, so how fast its form arises is unknown, and charge 0 wasn't started from it. A hop moves an O or H by over 1.5 Å to another site, or changes what an H is bonded to. It keeps any trapped electrons at every minimum and saddle on its way, and in r²SCAN has a barrier back of at least 0.15 eV. Its barrier is r²SCAN's highest saddle over the start, with no zero-point energy or correction for images. Where it has several, those within 0.1 eV of that one were tested too, and some lower ones, as where its prefactor is large. Its rate adds the waiting time over any of them that lengthens the wait by a quarter or more in some method. An untested one may still be the slowest. A rate is along that one way, and counts no time in any minimum but the start. A hop's end may fall further. A single hop may be undone, so these aren't the activation energies of diffusion. Climbing-image nudged elastic bands (NEBs) ran towards the likeliest neighbouring minima. A saddle was sought at each hump, and any that converged was relaxed down both sides, until saddles, or NEBs with no hump, joined the two ends, or a few rounds had run. The lowest hops found are given, with each sort of end in turn. Rates are from harmonic transition-state theory with quantum modes and no thermal expansion, times Skodje and Truhlar's tunnelling factor for a parabolic barrier. A prefactor is one saddle's rate divided by exp(−barrier/kT), so it includes the zero-point energy, which the barrier leaves out. Every method's rate has r²SCAN's prefactor, in which any other mode within 15 cm⁻¹ of zero counts as 15. The modes are the whole cell's, at the lower cutoff. Structures and charges are r²SCAN's. In, Ga and Zn count as bonded to O within 2.65, 2.35 and 2.5 Å, and to H within 2.45, 2.2 and 2.25. A bond to O is broken or made if it passes that by 0.15 Å on both sides. Coordinates are in Å from the O, the vacant site, the H or the middle of two H.", "film's_making": "The film is modelled by 8 cubic, periodic and stoichiometric cells of 168 atoms, with no surface and no hydrogen of their own. A learned potential cooled each from a melt, at 270 K/ps from 1,900 to 700 K, at no pressure. r²SCAN relaxed the cells to zero pressure, though a cube keeps a shear stress of about 1 GPa, and aged them: it put a vacancy (neutral, and +2) or a proton at each O, or a hydride beside each metal atom, relaxed, undid that and relaxed again, and kept any form that was over 0.04 eV lower with no O–O or metal–metal bond. A wider search can still find lower ones. A sputtered or ALD film isn't made so, and its structure may differ.", "known_errors": "At 34 sites r²SCAN's search was repeated with twice the effort and another seed. Of their 50 lowest barriers, 37 stayed within 0.05 eV. The rest moved by a median of 24%, and three several-fold, mostly as the defect began in another form. At the full cutoff and with opposite finite differences, 12 hops' r²SCAN prefactors moved by 0.08 of a decade (root mean square; 20%), but the harmonic approximation itself wasn't tested. Converged again in cells eight times as large, in r²SCAN at the lower cutoff, 61 barriers moved by 0.10 eV (root mean square; 12% of their mean), and most where the defect rearranges the film widely. Nine more had saddles whose filled level lay over r²SCAN's conduction edge or within 0.3 eV of it, and at least four of those ionised. Even with their electrons kept at the defect, the nine fell by 25% on average (17% in HSE06 at those structures), and two by over 75%. At the same structures, 31 r²SCAN barriers differed in VASP by 0.05 eV (root mean square; 6%). Against the RPA at the same structures, 36 barriers of defects with H were on average 12% lower in r²SCAN, and 7 to 8% in HSE06 and DD-PBE0, while HISS's scattered by 12%. For 24 of bare vacancies, the root mean square difference was 5% in HSE06 and DD-PBE0, 10% in r²SCAN and 14% in HISS. ", "lab_check": "We found no measurement of single hops in a film, or of H⁻'s, so only H⁺'s long-range diffusion was tested. For H⁺ in crystalline In₂O₃, HSE06's diffusivity at 450 °C was 6 times the measured one, within our bar of 30 times, but its activation energy was 44% (0.21 eV) too high, which misses our bar of 25%. In amorphous InGaZnO₄, HSE06's diffusivity (a geometric mean of eight cells) was off from four measured ones by a factor of 12 (from the logarithms' root mean square), within the bar of 30, being about 12 times too low at 100 °C and 19 times too high at 400. Its activation energy was 54% (0.44 eV) over the slope through those four, which misses the bar of 25%, and the other methods' were 46 to 68% over. The search was widened after the first comparison, in which HSE06 had a factor of 14 and 61%. The four are from one study, by way of a later paper's figure, of films rich in H whose ratio we took to be 1:1:1, and don't lie on one line: deuterium's slope up to 200 °C is 0.89 eV, and H's from 300 °C is 1.29. In crystalline ZnO, where we set no bar as measured slopes disagree, HSE06's diffusivity at 300 °C was about 85 times two measured ones, which traps may lower. Models of films' anneals and transistors' drift that were built on like calculations have missed their tests against measurements.", "cell": {"atoms": "In24 Ga24 Zn24 O96", "side_Å": 13.05, "film's_density_g/cm³": 5.75}, "site": "cell 2, site 133, an O that was chosen at random, apart from its cell's others", "charges": [{"charge": "+1", "start": {"hydrogen_is": "a hydroxyl", "hydrogen": [{"nearest_O_Å": 1.029, "next_O_Å": 1.47, "between_those_O_Å": 2.49, "nearest_O's_metals": "Zn at 1.98 Å (4 O), Zn at 1.99 Å (5 O), In at 2.13 Å (5 O)", "Bader_charge_e": 0.63}]}, "search": "19 relaxations at neighbouring places, 56 NEBs and 56 saddles", "hops": [{"hop": "the proton moves to another O", "found_by": "the search from cell 2, site 153, which reached this same start", "saddles_on_the_way": 2, "at_the_highest": "a rearrangement on the way", "H_moves_Å": [2.95], "film's_change": {"furthest_move": "O by 1.74 Å", "move_over_0.5_Å": "2 O and 2 Zn", "bonds_broken": "1 In–O", "bonds_made": "2 Zn–O"}, "saddle": {"its_unstable_mode_moves_most": "H", "hydrogen": [{"nearest_O_Å": 0.973, "next_O_Å": 1.83, "between_those_O_Å": 2.58, "nearest_O's_metals": "Ga at 1.81 Å (4 O), Zn at 2.04 Å (5 O)", "Bader_charge_e": 0.57}], "atoms_within_3.5_Å_of_the_moving_H_xyz": "H 0.00 0.00 0.00; O 0.04 0.89 -0.40; O -0.02 -0.55 1.74; Zn -0.21 1.34 1.58; Ga 0.21 0.44 -2.15; O 0.22 -1.40 -2.14; Ga -1.81 -1.02 1.59; In 1.63 -1.66 1.32; O -2.36 0.76 1.48; O -1.89 -2.19 0.16; Ga -0.86 -2.63 -1.35; O 3.11 -0.53 0.22; O 2.15 1.32 1.93; O -3.00 0.21 -1.71", "imaginary_wavenumber_cm⁻¹": 53}, "end": {"hydrogen_is": "a hydroxyl", "hydrogen": [{"nearest_O_Å": 0.974, "next_O_Å": 2.0, "between_those_O_Å": 2.74, "nearest_O's_metals": "Ga at 1.84 Å (4 O), Zn at 2.01 Å (4 O), Zn at 2.34 Å (5 O)", "Bader_charge_e": 0.61}]}, "end_over_the_start_eV": {"r²SCAN": 0.58, "HSE06": 0.55, "DD-PBE0": 0.54, "HISS": 0.49, "HSE06, relaxed": 0.58}, "barrier_eV": {"r²SCAN": 0.95, "HSE06": 0.95, "DD-PBE0": 0.94, "HISS": 0.94, "HSE06, relaxed": 0.96}, "barrier's_range_across_methods": {"eV": 0.02, "percent_of_their_mean": 2}, "zero-point_change_eV": 0.02, "rates": {"100 °C": {"prefactor_THz": 3.4, "log10_of_the_rate_per_second": {"r²SCAN": -0.3, "HSE06": -0.3, "DD-PBE0": -0.2, "HISS": -0.1, "HSE06, relaxed": -0.4}, "range_in_decades": 0.2, "H's_rate_over_D's": 0.8}, "250 °C": {"prefactor_THz": 4.9, "log10_of_the_rate_per_second": {"r²SCAN": 3.6, "HSE06": 3.6, "DD-PBE0": 3.6, "HISS": 3.6, "HSE06, relaxed": 3.5}, "range_in_decades": 0.2, "H's_rate_over_D's": 0.8}, "400 °C": {"prefactor_THz": 6.2, "log10_of_the_rate_per_second": {"r²SCAN": 5.7, "HSE06": 5.7, "DD-PBE0": 5.7, "HISS": 5.8, "HSE06, relaxed": 5.6}, "range_in_decades": 0.1, "H's_rate_over_D's": 0.8}}}, {"hop": "the proton moves to another O", "saddles_on_the_way": 4, "H_moves_Å": [2.53], "film's_change": {"furthest_move": "O by 1.53 Å", "move_over_0.5_Å": "2 O and 1 Zn", "bonds_broken": "1 In–O and 1 Zn–O", "bonds_made": "1 Zn–O"}, "saddle": {"its_unstable_mode_moves_most": "H", "hydrogen": [{"nearest_O_Å": 1.153, "next_O_Å": 1.32, "between_those_O_Å": 2.44, "nearest_O's_metals": "Zn at 1.95 Å (4 O), Zn at 1.98 Å (4 O), Zn at 2.02 Å (4 O)", "Bader_charge_e": 0.62}], "atoms_within_3.5_Å_of_the_moving_H_xyz": "H 0.00 0.00 0.00; O -0.33 -0.44 1.01; O 0.33 0.12 -1.27; Zn -1.41 -1.52 -0.26; Zn 1.39 1.71 -1.05; Zn 0.82 -2.10 1.02; O 0.06 -2.72 -0.62; Zn -1.32 0.43 2.46; O 2.62 0.80 0.92; O -2.08 1.85 -0.81; In -0.21 0.54 -3.26; O -2.96 -1.03 -1.30", "imaginary_wavenumber_cm⁻¹": 777}, "end": {"hydrogen_is": "a hydroxyl", "hydrogen": [{"nearest_O_Å": 0.979, "next_O_Å": 2.02, "between_those_O_Å": 2.93, "nearest_O's_metals": "Zn at 2.00 Å (4 O), Zn at 2.04 Å (4 O), Zn at 2.06 Å (4 O)", "Bader_charge_e": 0.6}]}, "end_over_the_start_eV": {"r²SCAN": 0.56, "HSE06": 0.5, "DD-PBE0": 0.48, "HISS": 0.38, "HSE06, relaxed": 0.53}, "barrier_eV": {"r²SCAN": 1.13, "HSE06": 1.19, "DD-PBE0": 1.21, "HISS": 1.32, "HSE06, relaxed": 1.22}, "barrier's_range_across_methods": {"eV": 0.19, "percent_of_their_mean": 16}, "repeats": [{"method": "Exact exchange with RPA correlation in our DFT code, on r²SCAN's orbitals, with a screening cutoff of 200 eV and at the same k-point and structures. The program warns of so coarse a mesh, but in one InGaZnO₄ cell a 2×2×2 one moved a level and two barriers by under 0.01 eV (about 1% of a barrier).", "barrier_eV": 1.19}], "zero-point_change_eV": -0.12, "rates": {"100 °C": {"prefactor_THz": 390.0, "log10_of_the_rate_per_second": {"r²SCAN": -0.7, "HSE06": -1.5, "DD-PBE0": -1.8, "HISS": -3.3, "HSE06, relaxed": -1.9}, "range_in_decades": 2.6, "H's_rate_over_D's": 3.4}, "250 °C": {"prefactor_THz": 140.0, "log10_of_the_rate_per_second": {"r²SCAN": 3.3, "HSE06": 2.6, "DD-PBE0": 2.5, "HISS": 1.4, "HSE06, relaxed": 2.4}, "range_in_decades": 1.9, "H's_rate_over_D's": 2.3}, "400 °C": {"prefactor_THz": 88.0, "log10_of_the_rate_per_second": {"r²SCAN": 5.5, "HSE06": 5.0, "DD-PBE0": 4.9, "HISS": 4.0, "HSE06, relaxed": 4.8}, "range_in_decades": 1.4, "H's_rate_over_D's": 1.9}}}, {"hop": "the proton moves to another O", "saddles_on_the_way": 2, "H_moves_Å": [2.2], "film's_change": {"furthest_move": "O by 1.24 Å", "move_over_0.5_Å": "2 O, 5 Zn and 1 In", "bonds_broken": "2 In–O and 4 Zn–O", "bonds_made": "2 In–O and 3 Zn–O"}, "saddle": {"its_unstable_mode_moves_most": "H", "hydrogen": [{"nearest_O_Å": 1.23, "next_O_Å": 1.27, "between_those_O_Å": 2.5, "nearest_O's_metals": "Zn at 1.92 Å (4 O), Zn at 2.06 Å (4 O), In at 2.43 Å (6 O)", "Bader_charge_e": 0.6}], "atoms_within_3.5_Å_of_the_moving_H_xyz": "H 0.00 0.00 0.00; O -0.72 -0.14 -0.99; O 0.77 0.31 0.97; Zn 0.03 1.76 -1.18; Zn -2.39 -0.30 -0.04; Zn 0.19 -0.94 2.38; O 1.65 0.86 -1.81; O -1.84 -0.86 1.72; Ga 0.95 1.99 1.84; O -0.16 2.99 0.34; In 2.94 0.72 -0.13; In 1.44 -1.28 -2.33; O 2.69 -1.40 -0.63; O -0.78 -3.25 -0.27; O 1.05 -2.69 1.86", "imaginary_wavenumber_cm⁻¹": 1155}, "end": {"hydrogen_is": "a hydroxyl", "hydrogen": [{"nearest_O_Å": 0.977, "next_O_Å": 2.06, "between_those_O_Å": 3.04, "nearest_O's_metals": "Ga at 1.94 Å (5 O), Zn at 2.00 Å (4 O), In at 2.59 Å (6 O)", "Bader_charge_e": 0.59}]}, "end_over_the_start_eV": {"r²SCAN": 0.82, "HSE06": 0.82, "DD-PBE0": 0.79, "HISS": 0.65, "HSE06, relaxed": 0.85}, "barrier_eV": {"r²SCAN": 1.3, "HSE06": 1.35, "DD-PBE0": 1.34, "HISS": 1.27, "HSE06, relaxed": 1.38}, "barrier's_range_across_methods": {"eV": 0.11, "percent_of_their_mean": 8}, "zero-point_change_eV": -0.07, "rates": {"100 °C": {"prefactor_THz": 26.0, "log10_of_the_rate_per_second": {"r²SCAN": -4.1, "HSE06": -4.8, "DD-PBE0": -4.7, "HISS": -3.8, "HSE06, relaxed": -5.3}, "range_in_decades": 1.5, "H's_rate_over_D's": 5.1}, "250 °C": {"prefactor_THz": 8.5, "log10_of_the_rate_per_second": {"r²SCAN": 0.4, "HSE06": -0.1, "DD-PBE0": 0.0, "HISS": 0.7, "HSE06, relaxed": -0.4}, "range_in_decades": 1.1, "H's_rate_over_D's": 2.8}, "400 °C": {"prefactor_THz": 5.2, "log10_of_the_rate_per_second": {"r²SCAN": 3.0, "HSE06": 2.6, "DD-PBE0": 2.7, "HISS": 3.2, "HSE06, relaxed": 2.4}, "range_in_decades": 0.8, "H's_rate_over_D's": 2.2}}}, {"hop": "the proton moves to another O", "saddles_on_the_way": 3, "H_moves_Å": [4.61], "film's_change": {"furthest_move": "O by 1.60 Å", "move_over_0.5_Å": "3 O and 2 Zn", "bonds_broken": "1 In–O and 2 Zn–O", "bonds_made": "1 In–O, 1 Ga–O and 2 Zn–O"}, "saddle": {"its_unstable_mode_moves_most": "H", "hydrogen": [{"nearest_O_Å": 0.966, "next_O_Å": 2.28, "between_those_O_Å": 3.24, "nearest_O's_metals": "Ga at 1.88 Å (4 O), Zn at 1.95 Å (4 O)", "Bader_charge_e": 0.56}], "atoms_within_3.5_Å_of_the_moving_H_xyz": "H 0.00 0.00 0.00; O -0.69 0.58 -0.35; Zn 1.44 -1.39 -0.94; O 1.64 -1.26 0.96; Ga -1.01 0.00 -2.10; Zn -0.67 2.16 0.80; O -0.51 -1.75 -1.59; Zn 0.81 -0.21 2.28; O 1.65 0.32 -1.76; O 0.84 1.77 2.09; O -1.21 -0.45 2.81; O -2.57 -1.83 0.88; Zn -1.08 -2.41 2.07; Zn -2.91 -0.10 1.68; O -2.52 1.93 1.21", "imaginary_wavenumber_cm⁻¹": 157}, "end": {"hydrogen_is": "a hydroxyl", "hydrogen": [{"nearest_O_Å": 0.98, "next_O_Å": 1.84, "between_those_O_Å": 2.82, "nearest_O's_metals": "Zn at 1.97 Å (4 O), Ga at 2.05 Å (5 O), Zn at 2.37 Å (5 O)", "Bader_charge_e": 0.59}]}, "end_over_the_start_eV": {"r²SCAN": 1.04, "HSE06": 1.08, "DD-PBE0": 1.08, "HISS": 1.16}, "barrier_eV": {"r²SCAN": 1.46, "HSE06": 1.47, "DD-PBE0": 1.47, "HISS": 1.47, "HSE06, relaxed": 1.48}, "barrier's_range_across_methods": {"eV": 0.02, "percent_of_their_mean": 1}, "zero-point_change_eV": 0.0, "rates": {"100 °C": {"prefactor_THz": 74.0, "log10_of_the_rate_per_second": {"r²SCAN": -5.9, "HSE06": -6.0, "DD-PBE0": -6.0, "HISS": -6.0, "HSE06, relaxed": -6.1}, "range_in_decades": 0.2, "H's_rate_over_D's": 1.0}, "250 °C": {"prefactor_THz": 110.0, "log10_of_the_rate_per_second": {"r²SCAN": -0.1, "HSE06": -0.2, "DD-PBE0": -0.2, "HISS": -0.2, "HSE06, relaxed": -0.2}, "range_in_decades": 0.2, "H's_rate_over_D's": 1.0}, "400 °C": {"prefactor_THz": 130.0, "log10_of_the_rate_per_second": {"r²SCAN": 3.2, "HSE06": 3.1, "DD-PBE0": 3.1, "HISS": 3.1, "HSE06, relaxed": 3.0}, "range_in_decades": 0.1, "H's_rate_over_D's": 1.0}}, "notes": ["At the end, relaxing in HSE06 led to another structure, with a move of 0.7 Å, so that has no value."]}]}, {"charge": "−1", "start": {"hydrogen_is": "H on metal", "hydrogen": [{"nearest_O_Å": 2.461, "its_metals": "Zn at 1.67 Å (4 O), Zn at 1.71 Å (4 O)", "Bader_charge_e": -0.43}]}, "search": "40 relaxations at neighbouring places, 24 NEBs and 27 saddles", "ionising": "It can give electrons to the conduction band, as it becomes a hydroxyl. In r²SCAN the lowest such way found has its top 1.39 eV over the start. That is only an upper bound, and has no rate, since the band lies well over its true edge at this k-point.", "hops": [{"hop": "H moves among the metals", "saddles_on_the_way": 2, "H_moves_Å": [2.51], "film's_change": {"furthest_move": "Zn by 1.31 Å", "move_over_0.5_Å": "6 Zn, 5 O and 1 In", "bonds_broken": "2 In–O, 1 Ga–O and 5 Zn–O", "bonds_made": "4 In–O and 2 Zn–O"}, "saddle": {"its_unstable_mode_moves_most": "H", "hydrogen": [{"nearest_O_Å": 2.499, "its_metals": "Zn at 1.57 Å (3 O)", "Bader_charge_e": -0.38}], "atoms_within_3.5_Å_of_the_moving_H_xyz": "H 0.00 0.00 0.00; Zn 1.30 0.75 -0.45; Zn 1.69 -1.52 0.76; O -1.48 -0.32 -1.99; O -0.13 -2.36 0.82; O 2.08 0.27 1.37; O 0.09 2.44 -1.04; O -2.49 -0.40 0.86; Zn 0.62 1.04 2.41; In -1.76 -2.04 -0.69; Ga -1.09 1.47 -2.11; Zn -1.47 -1.60 2.06; O 2.65 0.86 -1.73; Ga -0.24 -1.16 -3.17; O -1.29 0.99 2.98; Zn -0.56 3.33 0.68", "imaginary_wavenumber_cm⁻¹": 156}, "end": {"hydrogen_is": "H on metal", "hydrogen": [{"nearest_O_Å": 2.445, "its_metals": "Zn at 1.63 Å (3 O), Zn at 1.86 Å (4 O)", "Bader_charge_e": -0.44}]}, "end_over_the_start_eV": {"r²SCAN": 0.47, "HSE06": 0.47, "DD-PBE0": 0.45, "HISS": 0.29, "HSE06, relaxed": 0.46}, "barrier_eV": {"r²SCAN": 0.67, "HSE06": 0.69, "DD-PBE0": 0.68, "HISS": 0.58, "HSE06, relaxed": 0.69}, "barrier's_range_across_methods": {"eV": 0.11, "percent_of_their_mean": 17}, "repeats": [{"method": "Exact exchange with RPA correlation in our DFT code, on r²SCAN's orbitals, with a screening cutoff of 200 eV and at the same k-point and structures. The program warns of so coarse a mesh, but in one InGaZnO₄ cell a 2×2×2 one moved a level and two barriers by under 0.01 eV (about 1% of a barrier).", "barrier_eV": 0.79}], "zero-point_change_eV": 0.05, "rates": {"100 °C": {"prefactor_THz": 0.27, "log10_of_the_rate_per_second": {"r²SCAN": 2.4, "HSE06": 2.1, "DD-PBE0": 2.3, "HISS": 3.6, "HSE06, relaxed": 2.2}, "range_in_decades": 1.5, "H's_rate_over_D's": 1.3}, "250 °C": {"prefactor_THz": 0.34, "log10_of_the_rate_per_second": {"r²SCAN": 5.1, "HSE06": 4.9, "DD-PBE0": 5.0, "HISS": 5.9, "HSE06, relaxed": 4.9}, "range_in_decades": 1.1, "H's_rate_over_D's": 1.2}, "400 °C": {"prefactor_THz": 0.38, "log10_of_the_rate_per_second": {"r²SCAN": 6.6, "HSE06": 6.4, "DD-PBE0": 6.5, "HISS": 7.2, "HSE06, relaxed": 6.4}, "range_in_decades": 0.8, "H's_rate_over_D's": 1.2}}}, {"hop": "H moves among the metals", "saddles_on_the_way": 2, "H_moves_Å": [3.25], "film's_change": {"furthest_move": "O by 1.27 Å", "move_over_0.5_Å": "6 O, 2 Zn and 2 In", "bonds_broken": "4 In–O and 2 Zn–O", "bonds_made": "4 In–O and 1 Zn–O"}, "saddle": {"its_unstable_mode_moves_most": "H", "hydrogen": [{"nearest_O_Å": 2.284, "its_metals": "Zn at 1.64 Å (4 O), Zn at 1.68 Å (4 O)", "Bader_charge_e": -0.45}], "atoms_within_3.5_Å_of_the_moving_H_xyz": "H 0.00 0.00 0.00; Zn -1.36 -0.90 -0.07; Zn 0.40 1.59 0.35; Zn 1.52 -1.02 -1.32; O 1.89 0.83 -0.97; O -0.25 -1.94 -1.42; O 1.29 1.04 1.94; O -1.49 1.83 1.07; O -1.17 -1.52 1.78; O -2.59 0.23 -1.18; In 0.96 -0.88 2.63; Zn 1.19 1.28 -2.67; Zn -2.93 1.83 -0.19", "imaginary_wavenumber_cm⁻¹": 126}, "end": {"hydrogen_is": "H on metal", "hydrogen": [{"nearest_O_Å": 2.587, "its_metals": "In at 1.77 Å (4 O), Zn at 1.83 Å (4 O)", "Bader_charge_e": -0.41}]}, "end_over_the_start_eV": {"r²SCAN": 0.16, "HSE06": 0.03, "DD-PBE0": -0.01, "HISS": -0.22, "HSE06, relaxed": 0.02}, "barrier_eV": {"r²SCAN": 0.76, "HSE06": 0.72, "DD-PBE0": 0.68, "HISS": 0.47, "HSE06, relaxed": 0.72}, "barrier's_range_across_methods": {"eV": 0.29, "percent_of_their_mean": 44}, "zero-point_change_eV": 0.09, "other_saddles_that_slow_it": [{"over_r²SCAN's_highest_eV": {"r²SCAN": -0.23, "HSE06": -0.14, "DD-PBE0": -0.1, "HISS": 0.16}, "imaginary_wavenumber_cm⁻¹": 119, "zero-point_change_eV": -0.01, "prefactor_THz": {"100 °C": 13.0, "250 °C": 13.0, "400 °C": 13.0}}], "rates": {"100 °C": {"prefactor_THz": 0.44, "log10_of_the_rate_per_second": {"r²SCAN": 1.4, "HSE06": 1.9, "DD-PBE0": 2.4, "HISS": 4.6, "HSE06, relaxed": 1.9}, "range_in_decades": 3.2, "H's_rate_over_D's": 1.1}, "250 °C": {"prefactor_THz": 0.78, "log10_of_the_rate_per_second": {"r²SCAN": 4.6, "HSE06": 5.0, "DD-PBE0": 5.3, "HISS": 6.9, "HSE06, relaxed": 4.9}, "range_in_decades": 2.3, "H's_rate_over_D's": 1.1}, "400 °C": {"prefactor_THz": 1.0, "log10_of_the_rate_per_second": {"r²SCAN": 6.3, "HSE06": 6.6, "DD-PBE0": 6.9, "HISS": 8.2, "HSE06, relaxed": 6.6}, "range_in_decades": 1.8, "H's_rate_over_D's": 1.1}}, "notes": ["Its rates, and H's over D's (in r²SCAN), count the other saddle given too, while the barrier and the prefactor beside them are those of r²SCAN's highest alone. A height over it is from single points at both saddles, as the search left them, with spin tested only at a narrow gap. Relaxed HSE06 takes HSE06's."]}]}], "note_on_the_runs": "A run of rough relaxations has up to four, with the time of all and the steps of the longest.", "run_times": ["rough r²SCAN relaxations of a search, in our DFT code, 22 runs (169 atoms): 131 to 422 s each on 8 vCPUs (AMD EPYC).", "rough r²SCAN bands, with their saddles and descents, in our DFT code, 133 runs (169 atoms): 89 to 6,930 s each on 8 vCPUs (AMD EPYC, Intel Xeon).", "r²SCAN saddle search and single point, in our DFT code, 9 runs (169 atoms): 255 to 655 s each on 8 vCPUs (AMD EPYC, Intel Xeon).", "single points in HSE06, DD-PBE0, HISS, with the search for lower states, in our DFT code, 3 runs (169 atoms): 43 to 52 s each on one H100.", "HSE06 saddle search and single point, in our DFT code, 2 runs (169 atoms): 35 to 38 s each on one H100.", "r²SCAN relaxation and single point, in our DFT code, 7 runs (169 atoms): 236 to 536 s each on 8 vCPUs (AMD EPYC, Intel Xeon).", "HSE06 relaxation and single point, in our DFT code (169 atoms): 24 s on one H100.", "the whole cell's rough r²SCAN force constants, by finite differences, in our DFT code, 4 runs (169 atoms): 179 to 278 s each on one H100.", "single points in HSE06, DD-PBE0, HISS, with the search for lower states, in our DFT code, 12 runs (169 atoms): 39 to 54 s each on one H200.", "HSE06 relaxation and single point, in our DFT code, 6 runs (169 atoms): 23 to 31 s each on one H200.", "HSE06 saddle search and single point, in our DFT code, 6 runs (169 atoms): 29 to 67 s each on one H200.", "the whole cell's rough r²SCAN force constants, by finite differences, in our DFT code, 8 runs (169 atoms): 161 to 222 s each on one H200.", "single point with r²SCAN, then the RPA, in our DFT code, 2 runs (169 atoms): 104 s each on one H100.", "single point with r²SCAN, then the RPA, in our DFT code, 2 runs (169 atoms): 91 to 94 s each on one H200.", "single points in r²SCAN, HSE06, DD-PBE0, HISS, with the search for lower states, in our DFT code, 3 runs (169 atoms): 41 to 66 s each on one H100."]}